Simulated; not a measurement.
{"formula": "YGa3(BO3)4", "space_group": "R32", "property": "Seebeck coefficient against doping and temperature", "of": {"carriers": "holes"}, "method": {"name": "Boltzmann equation at a constant relaxation time, on HSE06's bands with spin–orbit coupling, as our own script fitted them to its levels and r²SCAN's", "program": "The DFT code and BoltzTraP2 26.3.1", "known_error": "In our only tests with gaps over 1 eV in r²SCAN, on three oxides and TiCoSb, whose gaps reach 2.2 eV, it fell short of all 14 measured coefficients, typically by a third."}, "notes": ["BoltzTraP2 interpolated the bands from 98 k-points that symmetry leaves distinct, and misses further points near the edges by about 1 meV.", "Each mass is that of one parabolic band with as many holes and the same conductivity or Seebeck coefficient.", "The values without an axis are for grains of all orientations side by side.", "While one sign of carrier conducts, the coefficient depends on how the relaxation time changes with energy, and not on its length. The second set of values has scattering in proportion to the density of states, which in doped crystals missed measurements by more, nearly always falling short, and sometimes had the wrong sign.", "Doping only moves the Fermi level in the static crystal's bands, which is crude at 10²¹ per cm³. Phonon drag and polarons are left out, and whether the crystal can be so doped or so heated isn't calculated.", "The remaining notes are on the crystal's structure and ground state.", "The gap in r²SCAN is typically 20 to 30% too narrow, by our tests."], "caution": "Some of these results are doubtful; see the notes after them.", "values": {"net_doping_per_cm3": [1e+18, 1e+19, 1e+20, 1e+21], "seebeck_coefficient_microvolt_per_K": {"300 K": [755, 557, 358, 156], "600 K": [788, 589, 390, 187], "900 K": [814, 616, 418, 217]}, "seebeck_coefficient_with_scattering_by_density_of_states_microvolt_per_K": {"300 K": [742, 544, 347, 154], "600 K": [787, 589, 390, 189], "900 K": [813, 614, 416, 216]}, "seebeck_coefficient_by_axis_microvolt_per_K": {"a": {"300 K": [755, 557, 358, 156], "600 K": [787, 589, 390, 187], "900 K": [814, 616, 417, 217]}, "c": {"300 K": [756, 557, 359, 157], "600 K": [789, 591, 392, 189], "900 K": [817, 619, 420, 220]}}, "conductivity_over_relaxation_time_1e18_per_ohm_m_s": {"300 K": [0.0057, 0.057, 0.57, 5.5], "600 K": [0.0045, 0.045, 0.45, 4.2], "900 K": [0.0036, 0.036, 0.36, 3.4]}, "conductivity_over_relaxation_time_by_axis_1e18_per_ohm_m_s": {"a": {"300 K": [0.0074, 0.074, 0.74, 7.1], "600 K": [0.0058, 0.058, 0.58, 5.4], "900 K": [0.0047, 0.046, 0.46, 4.3]}, "c": {"300 K": [0.0024, 0.024, 0.24, 2.3], "600 K": [0.0019, 0.019, 0.19, 1.8], "900 K": [0.0015, 0.015, 0.15, 1.4]}}, "fermi_level_below_the_valence_band_top_eV": {"300 K": [-0.17, -0.11, -0.05, 0.02], "600 K": [-0.39, -0.27, -0.15, -0.02], "900 K": [-0.61, -0.44, -0.26, -0.07]}, "conductivity_mass_in_electron_masses": {"300 K": [4.9, 4.9, 4.9, 5.2], "600 K": [6.2, 6.3, 6.3, 6.7], "900 K": [7.8, 7.8, 7.9, 8.4]}, "seebeck_mass_in_electron_masses": {"300 K": [7.6, 7.6, 7.5, 6.4], "600 K": [4.9, 4.9, 4.8, 4.3], "900 K": [4.0, 4.0, 4.0, 3.7]}, "highest_power_factor_over_relaxation_time_1e10_W_per_m_K2_s": {"300 K": 14, "600 K": 15, "900 K": 16}, "doping_at_that_power_factor_per_cm3": {"300 K": 7e+20, "600 K": 9e+20, "900 K": 1e+21}, "seebeck_coefficient_at_that_power_factor_microvolt_per_K": {"300 K": 183, "600 K": 194, "900 K": 217}, "gap_of_these_bands_eV": 6.77}, "structure": {"cell": {"a": 9.45, "c": 7.433}, "sites": [["Y", "3a", 0, 0, 0], ["Ga", "9d", 0.5511, 0, 0], ["B", "3b", 0, 0, 0.5], ["B", "9e", 0.4465, 0, 0.5], ["O", "9e", 0.5919, 0, 0.5], ["O", "9e", 0.8543, 0, 0.5], ["O", "18f", 0.0272, 0.2123, 0.1832]], "relaxed_in": "r²SCAN", "starting_structure": "a calculated one from the Materials Project"}, "ground_state": {"method": "r²SCAN", "program": "dft", "energy_above_hull_meV_per_atom": 5, "magnetic_order": "none"}, "notes_on_the_results": {"notes": ["The bands are r²SCAN's, corrected by a fit to HSE06's own levels at 36 k-points. Near the edges the fit misses a point that is left out of it by about 4 meV, on average.", "The bands have a gap of 6.77 eV, against a gap of 5.56 eV in r²SCAN with spin–orbit coupling.", "Within 0.3 eV of their top, the valence bands have maxima at the zone-boundary point k = (0, 1, 0.5) (one valley), at the zone-boundary point k = (0, 1, 0.5) (one valley, 0.24 eV lower) and at the zone-boundary point k = (0, 1, 0.5) (one valley, 0.27 eV lower). Here k is in the reciprocal axes of the conventional cell. Valleys with a barrier of under 15 meV between them count as one.", "The highest power factor is sought among the dopings of 10¹⁷ to 10²¹ per cm³ that give the coefficient the carriers' own sign, and leave the Fermi level within 0.5 eV of the gap. At 900 K it is still rising at one of those limits."]}, "run_times": {"this_property": ["r²SCAN+SOC single point with band energies, 5 runs (20 atoms, 54 k-points): from 9 s (bands at 12 k-points) to 31 s (bands at 88 k-points) on 16 vCPUs, summing to 92 s.", "Gaussian-process model of a hybrid's correction to the bands, 3 runs: 1 to 2 s each on 4 vCPUs (AMD EPYC), summing to 4 s.", "HSE06+SOC single point with band energies, 2 runs (20 atoms, 3×3×3 k-mesh, light settings): 3.1 min (bands at 18 k-points) and 5.1 min (bands at 12 k-points) on 16 vCPUs.", "BoltzTraP2, band interpolation and Boltzmann transport (20 atoms, 26 bands, 98 irreducible k-points): 9 s on 4 vCPUs (AMD EPYC).", "BoltzTraP2, band interpolation and search for valleys (20 atoms, 26 bands, 98 irreducible k-points): 2 s on 4 vCPUs (AMD EPYC).", "Together these used 2.6 vCPU-hours."]}}